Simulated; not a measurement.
{"formula": "CaTaNbO6", "space_group": "P-31c", "property": "elastic stiffness", "method": {"name": "r²SCAN, from the stresses under strains of about 1% with the atoms relaxed, at 0 K", "program": "dft", "known_error": "In our tests of r²SCAN on semiconductors and insulators without moments, the bulk modulus was typically 6% from the measured one (167 crystals), and the shear modulus 4%, mostly too high (57)."}, "notes": ["The constants are the independent ones, in Voigt's notation, with x along a and y in the plane of a and b.", "The first three moduli are a polycrystal's, as Hill's means of Reuss's and Voigt's bounds, and they give the sound speeds and the Debye temperature. The hydrostatic bulk modulus is a single crystal's, in the limit of zero pressure. The minimum conductivity is Cahill's estimate of what vibrations alone would carry in the same solid fully disordered, at high temperature, and isn't the crystal's.", "An elastically stable crystal can still have unstable vibrations.", "The values leave out spin–orbit coupling.", "The remaining notes are on the crystal's structure and ground state.", "In a wide-gap oxide of Ti, V, Nb, Ta, Mo or W, the gap in r²SCAN is typically 0 to 15% below the measured edge of absorption, by our tests."], "values": {"bulk_modulus_GPa": 114, "shear_modulus_GPa": 53.7, "young_modulus_GPa": 139, "poisson_ratio": 0.3, "elastically_stable": true, "elastic_constants_GPa": {"C11": 275, "C12": 142, "C13": 59.0, "C33": 110, "C44": 44.4, "C15": 13.8}, "density_g_per_cm3": 5.7, "hydrostatic_bulk_modulus_GPa": 97.2, "bulk_modulus_bounds_GPa": [97.2, 131], "shear_modulus_bounds_GPa": [49.7, 57.7], "universal_anisotropy_index": 1.2, "bulk_over_shear_modulus": 2.12, "young_moduli_along_x_y_z_GPa": [184, 184, 93.6], "linear_compressibilities_along_x_y_z_per_TPa": [1.32, 1.32, 7.66], "longitudinal_sound_speed_km_per_s": 5.71, "transverse_sound_speed_km_per_s": 3.07, "mean_sound_speed_km_per_s": 3.43, "debye_temperature_K": 431, "minimum_lattice_thermal_conductivity_W_per_m_K": 1.2}, "structure": {"cell": {"a": 5.276, "c": 9.912}, "sites": [["Ca", "2b", 0, 0, 0], ["Ta", "2c", "1/3", "2/3", 0.25], ["Nb", "2d", "2/3", "1/3", 0.25], ["O", "12i", 0.0004, 0.3699, 0.1415]], "relaxed_in": "r²SCAN", "starting_structure": "a calculated one from the Alexandria database"}, "ground_state": {"method": "r²SCAN", "program": "dft", "energy_above_hull_meV_per_atom": 47, "magnetic_order": "none"}, "run_times": {"this_property": ["r²SCAN relaxation in a fixed cell for the elastic constants, 5 runs (18 atoms, 75 k-points): from 7 s (5 steps) to 15 s (6 steps) on 16 vCPUs (AMD EPYC), summing to 56 s."]}}